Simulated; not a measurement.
{"formula": "Rb2CeAg2Se4", "space_group": "C2/m", "property": "Bader charges", "method": {"name": "r²SCAN+rVV10, with Bader's analysis of the density", "program": "our DFT code", "known_error": "In our tests on over 100 crystals, our DFT code's and VASP's mean charges of an element differed by 0.01 e in the median, and by about 0.3 e at most, in perchlorates, where our DFT code's match a calculation with all the electrons."}, "notes": ["Sites are numbered by element in the order of the structure's list, and are given only where an element's atoms differ by 0.05 e or more.", "A Bader charge is not an oxidation state: in a salt it's usually smaller, and in an alloy it also counts how the atoms share the space.", "Our own script averages the atoms' charges, and gives any maximum of the density on a bond between two like atoms of a non-metal or metalloid to those atoms.", "The remaining notes are on the crystal's structure and ground state.", "r²SCAN leaves the 4f electron of trivalent Ce at the Fermi level, which can make an insulator a metal. A partly filled 4f shell has several states in r²SCAN, and a calculation can end in one that is up to 0.1 eV per atom above the lowest.", "r²SCAN+rVV10 puts Cu's and Ag's filled d levels too high, so such a compound's gap is typically 0.6 to 1.1 eV too narrow, and can close."], "caution": "The crystal's structure or ground state is in some doubt; see the notes after the results.", "structure": {"cell": {"a": 15.452, "b": 4.273, "c": 8.092, "beta": 109.59}, "sites": [["Rb", "4i", 0.1346, 0, 0.57], ["Ag", "4i", 0.3183, 0, 0.0155], ["Ce", "2a", 0, 0, 0], ["Se", "4i", 0.1936, 0, 0.1926], ["Se", "4i", 0.4885, 0, 0.2352]], "relaxed_in": "r²SCAN+rVV10", "starting_structure": "a calculated one from the Alexandria database"}, "values": {"mean_charges_e": {"Rb": 0.8, "Ag": 0.22, "Ce": 1.84, "Se": -0.97}, "charges_of_unlike_sites_e": {"Se1": -0.89, "Se2": -1.04}, "mean_basin_volumes_Å3": {"Rb": 27.8, "Ag": 20.4, "Ce": 19.5, "Se": 34.0}}, "ground_state": {"method": "r²SCAN+rVV10", "program": "our DFT code", "energy_above_hull_meV_per_atom": 0, "magnetic_order": "none"}, "notes_on_the_results": {"notes": ["The remaining notes are on the crystal's structure and ground state.", "Its Ce comes out tetravalent, with no moment, which is doubtful in a compound without N, O, F or Cl: in our tests Ce was trivalent in all 30 such compounds that had a gap and a measured structure, though most of their formulas ask for that. So the real crystal, if it exists, may have moments on Ce, and then a narrower gap or none, whatever the method's usual error."]}, "run_times": {"this_property": ["Our DFT code, r²SCAN+rVV10 single point with Bader charges (9 atoms, 160 k-points): 76 s on 4 vCPUs (Intel Xeon)."]}}